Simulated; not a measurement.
{"formula": "La2Ir4GaSn3", "space_group": "P-4m2", "property": "relaxed structure and formation energy", "method": {"name": "r²SCAN", "program": "our DFT code", "known_error": "On alloys and other crystals with few anions or none in our tests, it missed measured formation enthalpies by 0.05 eV per atom and volumes by 1.5% on average. Its competing phases and elements may have used any of our builds. Put on one zero, their energies agreed within 0.13 meV per atom in nine of ten, but about one magnetic run in fifty ended in another state."}, "notes": ["A learned potential took the relaxation's first steps, and DFT finished it. No distortion of lower symmetry was looked for, except any that an order of spins or orbitals brings, so the crystal may be unstable against one.", "The values with spin–orbit coupling rest on a further run, with no atom moved. All the others leave it out. In our tests on six compounds, our DFT code and VASP differed by 0.01 eV per atom on average in the coupling's effect on the formation energy.", "The hull is built from a list of measured and predicted phases of these elements, in the same method. Most of those were relaxed by a learned potential and then loosely by DFT, which in a few left the potential's cell as it was.", "In our tests the cohesive energies of 22 transition metals missed by 0.4 eV per atom on average, and a compound carries its elements' errors in proportion.", "The states at the Fermi level are averaged over about 0.1 eV.", "A label such as Ir1 counts that element's sites, in the structure's order.", "The formation energy is relative to double hcp La, fcc Ir, α-Ga and grey Sn.", "Our list of phases has no other structure of this formula, so none was compared.", "r²SCAN puts grey tin, the reference for Sn, about 0.1 eV per atom too far below white tin, the metal (against the real difference in Mehl et al., arXiv:2010.07168). So a metal's formation energy can be about 0.1 eV too high for each Sn atom, as our fit to measured intermetallics also finds, with a wide scatter. That changes its energy above the hull only where elemental Sn is a competing phase."], "values": {"formation_energy_eV_per_atom": -0.688, "energy_above_hull_meV_per_atom": 32, "cohesive_energy_eV_per_atom": 5.59, "band_gap_eV": 0.0, "states_at_fermi_level_per_eV_per_atom": 0.64, "unenhanced_sommerfeld_coefficient_mJ_per_K2_per_mol_of_atoms": 1.52, "density_g_per_cm3": 11.51, "volume_Å3_per_atom": 21.25, "magnetic_order": "none", "formation_energy_with_spin_orbit_eV_per_atom": -0.677, "band_gap_with_spin_orbit_eV": 0.0, "states_at_fermi_level_with_spin_orbit_per_eV_per_atom": 0.55, "dimensions_of_bonding": 3, "is_polar": false, "nearest_neighbours_Å": {"Ir–Ga": 2.61, "Ir–Sn": 2.61, "La–Ir": 3.38}, "neighbours": {"La": "8 Ir (4 at 3.38 and 4 at 3.54 Å), 6 Sn (4 at 3.40 and 2 at 3.46 Å) and 2 Ga at 3.46 Å", "Ir1 and Ir2": "4 Sn at 2.63 Å, 4 Ir at 3.13 Å and 4 La at 3.54 Å", "Ir3": "3 Sn at 2.61 Å, 2 Ga at 2.61 Å and 4 La at 3.38 Å", "Ga": "4 Ir at 2.61 Å, 4 Sn at 3.13 Å and 4 La at 3.46 Å [distorted cuboctahedron]", "Sn1": "4 Ir at 2.61 Å, 4 Ga at 3.13 Å and 4 La at 3.46 Å [distorted cuboctahedron]", "Sn2": "5 Ir (1 at 2.61 and 4 at 2.63 Å) and 4 La at 3.40 Å"}, "lowest_mixture_of_other_formulas": [{"formula": "LaIr2Sn2", "space_group": "P4/nmm", "share_of_atoms": 0.5, "formation_energy_eV_per_atom": -0.68, "structure_is_by_analogy": true}, {"formula": "LaIr3Ga2", "space_group": "P6/mmm", "share_of_atoms": 0.3, "formation_energy_eV_per_atom": -0.749, "structure_is_by_analogy": true}, {"formula": "LaIrSn2", "space_group": "Cmcm", "share_of_atoms": 0.2, "formation_energy_eV_per_atom": -0.779, "structure_is_by_analogy": true}], "energy_above_that_mixture_meV_per_atom": 32}, "structure": {"cell": {"a": 4.427, "c": 10.842}, "sites": [["La", "2g", 0, 0.5, 0.2551], ["Ir", "1a", 0, 0, 0], ["Ir", "1b", 0.5, 0.5, 0], ["Ir", "2g", 0, 0.5, 0.6279], ["Ga", "1c", 0.5, 0.5, 0.5], ["Sn", "1d", 0, 0, 0.5], ["Sn", "2g", 0, 0.5, 0.8682]], "relaxed_in": "r²SCAN", "before_relaxation": {"source": "a calculated one from the Alexandria database", "space_group": "P-4m2", "cell": {"a": 4.446, "c": 10.948}, "sites": [["La", "2g", 0, 0.5, 0.2557], ["Ir", "1a", 0, 0, 0], ["Ir", "1b", 0.5, 0.5, 0], ["Ir", "2g", 0, 0.5, 0.6285], ["Ga", "1c", 0.5, 0.5, 0.5], ["Sn", "1d", 0, 0, 0.5], ["Sn", "2g", 0, 0.5, 0.8676]]}}, "notes_on_the_results": {"notes": ["No lower state came from starting with parallel or opposed spins."]}, "run_times": {"relaxation_and_ground_state": ["The learned potential PET-MAD, first guess at the structure, which DFT may not use (10 atoms): 12 s on 4 vCPUs (AMD EPYC).", "Our DFT code, r²SCAN single point, 9 runs: from 19 s (10 atoms, 144 k-points, light settings) to 63 s (20 atoms, 72 k-points, spin-polarised, light settings) on 4 vCPUs (AMD EPYC), summing to 5.5 min.", "Our DFT code, r²SCAN single point, 2 runs (20 atoms, 72 k-points, spin-polarised, light settings): 28 to 29 s each on 16 vCPUs (AMD EPYC).", "Our DFT code, r²SCAN relaxation (10 atoms, 196 k-points, 5 steps): 10 s on 16 vCPUs (AMD EPYC).", "Our DFT code, r²SCAN single point with band energies (10 atoms, 200 k-points, bands at 121 k-points): 17 s on 16 vCPUs (AMD EPYC).", "Our DFT code, r²SCAN single point with density of states (10 atoms, 147 k-points, 1,176-point k-mesh for the density of states): 16 s on 16 vCPUs (AMD EPYC).", "Our DFT code, r²SCAN+SOC single point with density of states (10 atoms, 147 k-points, 1,176-point k-mesh for the density of states): 48 s on 16 vCPUs (AMD EPYC).", "Together these used 62 vCPU-minutes."]}}